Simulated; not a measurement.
{"formula": "Y3Au3Sb4", "space_group": "I-43d", "property": "point defect", "of": {"defect": "C on Sb's site"}, "method": {"name": "r²SCAN supercell at one k-point, searched from several starting structures in PBEsol, corrected for its size, and set against HSE06's band edges", "program": "VASP 6.6.1, with our DFT code for the band edges and the permittivity, and pydefect 0.10.1 for the correction", "known_error": "Twenty-four acceptors' levels were 0.26 eV from measured ones on average, and mostly too deep; formation energies were 0.5 eV off for Schottky and Frenkel pairs, nearly all in halides, and a like calculation of neutral oxygen vacancies was 0.8 eV off."}, "caution": "The crystal's structure or ground state is in some doubt; see the notes after the results.", "values": {"host_band_gap_eV": 0.97, "stable_charges": [1, -1], "further_charges_may_be_stable": true, "transition_levels": [{"charges": "+1/-1", "above_valence_band_eV": 0.72, "below_conduction_band_eV": 0.25}], "formation_energy_with_fermi_level_at_valence_band_top_eV": {"+3": 4.3, "+2": 3.75, "+1": 3.64, "0": 4.45, "-1": 5.09}, "formation_energy_with_fermi_level_in_mid_gap_eV": 4.13, "growth_for_these_energies": {"favours_the_defect": "most", "chemical_potentials_from_elements_at_0_K_eV": {"C": 0.0, "Sb": -0.35}, "in_equilibrium_with": ["elemental C", "solid YAu₃ from the Materials Project", "solid YSb from the Materials Project"]}}, "structure": {"cell": {"a": 9.908}, "sites": [["Y", "12a", 0.375, 0, 0.25], ["Au", "12b", 0.875, 0, 0.25], ["Sb", "16c", 0.0867, 0.0867, 0.0867]], "relaxed_in": "r²SCAN", "starting_structure": "a measured one from the Crystallography Open Database"}, "ground_state": {"method": "r²SCAN", "program": "our DFT code", "energy_above_hull_meV_per_atom": 0, "magnetic_order": "none"}, "notes_on_the_results": {"notes": ["Charges from +3 to −1 were calculated, in a supercell of 60 atoms whose images lie 9.9 Å apart. There, at one mean-value k-point, away from Γ, VASP relaxed 17 defect structures with PBEsol, and then, with r²SCAN, the best at each charge that the defect held. A relaxation stops, often at its first step in the second functional, once it is predicted to gain under 4 meV more in the first or 8 meV in the second, and that gain is counted. One that runs out of steps may have up to 50 meV left. The size correction (after Kumagai and Oba) uses a static permittivity of 31.", "Aligned by the mean electrostatic potential, HSE06's valence-band top lies 0.16 eV below r²SCAN's, and its conduction-band bottom 0.02 eV above r²SCAN's, whose gap is 0.79 eV with the supercell's settings. These values leave out spin–orbit coupling, which narrows the ground state's gap by 0.07 eV. Unless it is said below, a deep level stays put while those edges move, so its depth changes by that edge's shift.", "The level (+1/−1) takes more than one electron at once, but there the charge 0 lies 0.09 eV higher, so near that a negative U isn't shown.", "At a charge of −1, it has 3 Au at 2.05 to 2.81 Å and 3 Y at 2.46 to 2.97 Å, where Sb had 3 Au at 2.78 Å and 6 Y at 3.39 to 3.47 Å (of which 3 Y are now 4.07 to 4.42 Å away), and lies 1.3 Å off the site, and one Au atom has moved 2.0 Å towards the defect's site. At a charge of +1, it has 1 Sb at 2.30 Å, 3 Y at 2.53 to 2.61 Å and 2 Au at 2.79 to 2.93 Å, where Sb had 3 Au at 2.78 Å and 6 Y at 3.39 to 3.47 Å (of which 3 Y are now 4.93 to 5.03 Å away and 1 Au is now 3.14 Å away), and lies 2.0 Å off the site.", "At a charge of +3 it or the atoms near it can rearrange, but the best such structure that was found misses being stable by 0.66 eV where it comes nearest: it has 1 Sb at 2.23 Å, 2 Au at 2.25 to 2.29 Å and 2 Y at 2.38 to 2.66 Å, where Sb had 3 Au at 2.78 Å and 6 Y at 3.39 to 3.47 Å (of which 4 Y are now 3.88 to 5.06 Å away and 1 Au is now 4.63 Å away), and lies 1.8 Å off the site.", "At a charge of −1 the defect can capture a hole from the valence-band top, which frees 0.64 eV. Its luminescence isn't settled, since with the atoms held the charge of 0 didn't stay on the defect, so these numbers are only for information. The atoms then rearrange, by 30.8 amu^½ Å in mass-weighted distance, and give 0.48 eV to phonons, so the emission peaks at 0.16 eV. An atom moves by 1.5 Å or more, so that distance is too long if a like site lies nearer. By the forces that set off that motion, the phonons' mean energy is 5 meV, and so the Huang–Rhys factor is 96. That makes the band 0.12 eV wide at half its height in the cold, and 0.37 eV at 300 K. The two states' parabolas cross 0.01 eV up, which is the classical barrier to capture without light. Any error in HSE06's gap passes into these energies. This capture is at the level (0/−1), 0.64 eV above the valence-band top and 0.33 eV below the conduction-band bottom. That isn't among the levels above, since the state at a charge of 0 misses being stable by 0.09 eV where it comes nearest. In that state, with one unpaired electron, it has 1 Sb at 2.29 Å, 3 Y at 2.47 to 2.51 Å and 1 Au at 2.79 Å, where Sb had 3 Au at 2.78 Å and 6 Y at 3.39 to 3.47 Å (of which 3 Y are now 4.95 to 5.08 Å away and 2 Au are now 3.07 to 3.29 Å away), and lies 2.1 Å off the site.", "At a charge of +2, where it isn't stable, the last carriers may be the band's own, which only so small a cell holds near the defect. At a charge of +1 it has moved so far that it is really an interstitial beside a vacancy. Only the nearest neighbours are listed, so longer bonds may be left out.", "The remaining notes are on the crystal's structure and ground state.", "Without spin–orbit coupling, a narrow gap in r²SCAN of a compound of Sb, Te, Hg or Tl can be too wide as well as too narrow."]}, "run_times": {"this_property": ["Our DFT code, r²SCAN single point (20 atoms, 3×3×3 k-mesh): 10 s on 4 vCPUs (AMD EPYC).", "Our DFT code, HSE06 single point with band energies (20 atoms, 32 k-points, bands at 1 k-point): 2.7 min on 16 vCPUs (AMD EPYC).", "Our DFT code, r²SCAN single point with band energies (20 atoms, 32 k-points, bands at 4 k-points): 15 s on 4 vCPUs (AMD EPYC).", "Our DFT code, r²SCAN DFPT Γ-point phonons, permittivity and Born charges with their ground state (20 atoms, 4×4×4 k-mesh, further k-points of its own for the field's response): 4.9 min on 16 vCPUs (AMD EPYC).", "pydefect, finite-size charge corrections, 18 runs: 2 to 3 s each on 4 vCPUs, summing to 53 s.", "Its runs, timed or not, include those on the perfect crystal, and any on an element, but not those behind its hull of competing phases."]}}